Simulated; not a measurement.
{"formula": "CaAg2Au9", "space_group": "R-3m", "property": "Bader charges", "method": {"name": "r²SCAN, with Bader's analysis of the density", "program": "our DFT code", "known_error": "In our tests on over 100 crystals, our DFT code's and VASP's mean charges of an element differed by 0.01 e in the median, and by about 0.3 e at most, in perchlorates, where our DFT code's match a calculation with all the electrons."}, "notes": ["Sites are numbered by element in the order of the structure's list, and are given only where an element's atoms differ by 0.05 e or more.", "A Bader charge is not an oxidation state: in a salt it's usually smaller, and in an alloy it also counts how the atoms share the space.", "Our own script averages the atoms' charges, and gives any maximum of the density on a bond between two like atoms of a non-metal or metalloid to those atoms.", "Electrons between the atoms, as in an electride, count as an atom's unless the density has a maximum there.", "The values leave out spin–orbit coupling."], "values": {"mean_charges_e": {"Ca": 1.54, "Ag": 0.27, "Au": -0.23}, "charges_of_unlike_sites_e": {"Au1": -0.15, "Au2": -0.35, "Au3": -0.21}, "mean_basin_volumes_Å3": {"Ca": 14.6, "Ag": 19.4, "Au": 20.5}}, "structure": {"cell": {"a": 5.506, "c": 27.132}, "sites": [["Ca", "3a", 0, 0, 0], ["Ag", "6c", 0, 0, 0.152], ["Au", "3b", 0, 0, 0.5], ["Au", "6c", 0, 0, 0.3335], ["Au", "18h", 0.1646, 0.8354, 0.2476]], "relaxed_in": "r²SCAN", "starting_structure": "a calculated one from the Alexandria database"}, "ground_state": {"method": "r²SCAN", "program": "our DFT code", "energy_above_hull_meV_per_atom": 52, "magnetic_order": "none"}, "run_times": {"this_property": ["Our DFT code, r²SCAN single point with Bader charges (12 atoms, 400 k-points): 29 s on 4 vCPUs (AMD EPYC)."]}}